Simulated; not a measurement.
{"formula": "SrBiCuS3", "space_group": "Cmcm", "property": "band gap under pressure", "method": {"name": "r²SCAN, from cells of slightly less and more volume with the shape and atoms relaxed, at 0 K", "program": "dft", "known_error": "In our tests of r²SCAN on nine mostly stiff crystals without moments, the gap's dE/d ln V was on average 1.0 eV from the measured one and its dE/dP 7 meV per GPa, though a soft crystal's error per GPa can be many times that."}, "notes": ["The slopes leave out spin–orbit coupling, which can change them.", "The remaining notes are on the crystal's structure and ground state.", "r²SCAN puts Cu's and Ag's filled d levels too high, so such a compound's gap is typically 0.6 to 1.1 eV too narrow, and can close.", "With spin–orbit coupling a gap in r²SCAN is usually too narrow, so it needn't be nearer the real one than the gap without."], "caution": "Some of these results are doubtful; see the notes after them.", "values": {"gap_slope_with_pressure_meV_per_GPa": 70.5, "gap_slope_with_log_volume_eV": -3.88, "least_direct_gap_slope_with_log_volume_eV": -3.79, "hydrostatic_bulk_modulus_GPa": 55.0}, "structure": {"cell": {"a": 3.994, "b": 13.014, "c": 10.488}, "sites": [["Sr", "4c", 0, 0.2515, 0.25], ["Bi", "4a", 0, 0, 0], ["Cu", "4c", 0, 0.531, 0.25], ["S", "4c", 0, 0.9242, 0.25], ["S", "8f", 0, 0.3587, 0.5719]], "relaxed_in": "r²SCAN", "starting_structure": "a calculated one, made by putting other elements into a structure from the Materials Project or the Crystallography Open Database and relaxing it with the learned potential PET-OMat"}, "ground_state": {"method": "r²SCAN", "program": "dft", "energy_above_hull_meV_per_atom": 17, "band_gap_eV": 1.77, "band_gap_with_spin_orbit_eV": 0.99, "magnetic_order": "none"}, "notes_on_the_results": {"notes": ["With 2% less and more volume (steps of 0.02 in ln V), and the shape and atoms relaxed, the pressure changes by +1.15 and −1.05 GPa, which is a bulk modulus of 55.0 GPa. Each 1% of volume changes a by 0.24%, b by 0.43% and c by 0.32%.", "The r²SCAN gap changes by +77 meV when squeezed and by −78 meV when stretched, so dE/d ln V is −3.88 eV and dE/dP is 70.5 meV per GPa.", "The least direct gap changes by +76 meV when squeezed and by −75 meV when stretched, so its dE/d ln V is −3.79 eV and its dE/dP is 68.9 meV per GPa.", "In this method a strain lowers the structure's energy, so it is mechanically unstable, and these results are for it with its symmetry kept.", "The remaining notes are on the crystal's structure and ground state.", "The crystal lies 17 meV per atom above another structure of this formula, one built by analogy with a form of SrLaCuS₃, in space group Pnma."]}, "run_times": {"this_property": ["r²SCAN relaxation in a fixed cell, 6 runs (12 atoms, 180 k-points): from 5 s (1 step) to 20 s (4 steps) on 16 vCPUs, summing to 68 s.", "r²SCAN single point with band energies, 3 runs (12 atoms, 48 k-points): from 19 s (bands at 34 k-points) to 20 s (bands at 33 k-points) on 4 vCPUs (Intel Xeon), summing to 59 s.", "Together these used 22 vCPU-minutes."]}}